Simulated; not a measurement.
{"formula": "RhIrIn2", "space_group": "Fm-3m", "property": "relaxed structure and formation energy", "method": {"name": "r²SCAN", "program": "our DFT code", "known_error": "On alloys and other crystals with few anions or none in our tests, it missed measured formation enthalpies by 0.05 eV per atom and volumes by 1.5% on average. Its competing phases and elements may have used any of our builds. Put on one zero, their energies agreed within 0.13 meV per atom in nine of ten, but about one magnetic run in fifty ended in another state."}, "notes": ["A learned potential took the relaxation's first steps, and DFT finished it. No distortion of lower symmetry was looked for, except any that an order of spins or orbitals brings, so the crystal may be unstable against one.", "The values with spin–orbit coupling rest on a further run, with no atom moved. All the others leave it out. In our tests on six compounds, our DFT code and VASP differed by 0.01 eV per atom on average in the coupling's effect on the formation energy.", "The hull is built from a list of measured and predicted phases of these elements, in the same method. Most of those were relaxed by a learned potential and then loosely by DFT, which in a few left the potential's cell as it was.", "In our tests the cohesive energies of 22 transition metals missed by 0.4 eV per atom on average, and a compound carries its elements' errors in proportion.", "The states at the Fermi level are averaged over about 0.1 eV.", "The formation energy is relative to fcc Rh, fcc Ir and tetragonal In.", "Our list of phases has no other structure of this formula, so none was compared."], "caution": "Some of these results are doubtful; see the notes after them.", "values": {"formation_energy_eV_per_atom": -0.331, "energy_above_hull_meV_per_atom": 49, "cohesive_energy_eV_per_atom": 4.67, "band_gap_eV": 0.0, "states_at_fermi_level_per_eV_per_atom": 0.57, "unenhanced_sommerfeld_coefficient_mJ_per_K2_per_mol_of_atoms": 1.35, "density_g_per_cm3": 13.11, "volume_Å3_per_atom": 16.61, "magnetic_order": "none", "formation_energy_with_spin_orbit_eV_per_atom": -0.32, "band_gap_with_spin_orbit_eV": 0.0, "states_at_fermi_level_with_spin_orbit_per_eV_per_atom": 0.57, "dimensions_of_bonding": 3, "is_polar": false, "nearest_neighbours_Å": {"Ir–In": 2.78, "Rh–In": 2.78}, "neighbours": {"Rh": "8 In at 2.78 Å and 6 Ir at 3.21 Å", "Ir": "8 In at 2.78 Å and 6 Rh at 3.21 Å", "In": "4 Rh at 2.78 Å, 4 Ir at 2.78 Å and 6 In at 3.21 Å"}, "lowest_mixture_of_other_formulas": [{"formula": "Rh3Ir2In6", "space_group": "P-3m1", "share_of_atoms": 0.917, "formation_energy_eV_per_atom": -0.415, "structure_is_from": "our own calculations"}, {"formula": "Ir", "share_of_atoms": 0.083}], "energy_above_that_mixture_meV_per_atom": 49}, "structure": {"cell": {"a": 6.43}, "sites": [["Rh", "4a", 0, 0, 0], ["Ir", "4b", 0.5, 0.5, 0.5], ["In", "8c", 0.25, 0.25, 0.25]], "relaxed_in": "r²SCAN", "before_relaxation": {"source": "a calculated one from the Alexandria database", "space_group": "Fm-3m", "cell": {"a": 6.491}, "sites": [["Rh", "4a", 0, 0, 0], ["Ir", "4b", 0.5, 0.5, 0.5], ["In", "8c", 0.25, 0.25, 0.25]]}}, "notes_on_the_results": {"notes": ["In a separate calculation of its elastic constants at 0 K, a strain lowered the structure's energy, so it came out mechanically unstable. These values are for it undistorted.", "The relaxed crystal is itself among the listed phases, one built by analogy with a form of RhIrAl₂.", "Weak moments appear on a coarse mesh of k-points, but not on the finest."]}, "run_times": {"relaxation_and_ground_state": ["The learned potential PET-MAD, first guess at the structure, which DFT may not use (4 atoms): 11 s on 4 vCPUs (AMD EPYC).", "Our DFT code, r²SCAN single point, 6 runs: from 4 s (4 atoms, 8×8×8 k-mesh, light settings) to 24 s (8 atoms, 256 k-points, spin-polarised, light settings) on 4 vCPUs (AMD EPYC), summing to 63 s.", "Our DFT code, r²SCAN relaxation, 2 runs (4 atoms, 4 steps): 12 s (15×15×15 k-mesh) and 13 s (8×8×8 k-mesh, spin-polarised) on 4 vCPUs (AMD EPYC).", "Our DFT code, r²SCAN relaxation, 2 runs (4 atoms, 15×15×15 k-mesh, spin-polarised, 4 steps): 11 to 14 s each on 16 vCPUs (AMD EPYC).", "Our DFT code, r²SCAN single point with band energies (4 atoms, 9×9×9 k-mesh, bands at 132 k-points): 11 s on 4 vCPUs (AMD EPYC).", "Our DFT code, r²SCAN single point with density of states (4 atoms, 13×13×13 k-mesh): 10 s on 4 vCPUs (AMD EPYC).", "Our DFT code, r²SCAN+SOC single point with density of states (4 atoms, 13×13×13 k-mesh): 10 s on 16 vCPUs (AMD EPYC).", "Together these used 17 vCPU-minutes."]}}